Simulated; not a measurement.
{"formula": "Ag3Te", "space_group": "Pm-3m", "property": "optical response and colour of a metal", "method": {"name": "r²SCAN", "program": "dft", "known_error": "In our tests on 21 metals, its reflectance near 633 nm missed the measured one by 4 percentage points in the median, but by 19 to 28 in copper, TiN and AuAl₂, and in an earlier test by 38 in VN."}, "notes": ["The spectrum is that of independent particles, without local fields or spin–orbit coupling. The free electrons' damping isn't calculated, but taken as 0.1 eV. The transitions between bands are smeared by 0.1 eV, and their lifetimes, which would smooth peaks and dips, are left out.", "A reflectance is a flat surface's at normal incidence, and the colour is that of its mirror reflection in daylight. They and ε are means over polarisations. The film is free-standing and has that mean ε, and the sunlight is AM1.5G. The sphere is far smaller than the wavelength, and a value for a range is a mean over photon energy.", "r²SCAN puts the filled d bands of Ag too high, so any transitions from them begin too low, in a true metal by some tenths of an eV.", "The lowest plasmon is taken as the first energy at which ε₁ rises through zero with an ε₂ under 2, or under 5 if that zero is sharp. The strongest peak of energy loss can lie far higher. Over 8 eV ε₁ often grazes zero, so the plasmon can be many eV wide, and another zero could have counted. Its energy hasn't been tested against measurement."], "structure": {"cell": {"a": 4.317}, "sites": [["Ag", "3c", 0, 0.5, 0.5], ["Te", "1a", 0, 0, 0]], "relaxed_in": "r²SCAN", "starting_structure": "a calculated one from the Alexandria database"}, "values": {"unscreened_plasma_energy_of_free_electrons_eV": 5.75, "lowest_plasmon_eV": 12.21, "interband_onset_eV": 0.85, "reflectance_percent": {"450 nm": 61, "550 nm": 58, "633 nm": 47, "650 nm": 45}, "permittivity_at_633_nm": {"ε1": 16, "ε2": 17}, "interband_ε2": {"0.5 eV": 0.02, "0.75 eV": 0.23, "1 eV": 3.0, "1.25 eV": 4.9, "1.5 eV": 6.3, "2 eV": 19, "3 eV": 10, "5 eV": 5.3}, "colour_CIELAB": {"L*": 80, "a*": -7, "b*": -4, "C*": 8}, "sunlight_absorbed_by_an_opaque_piece_percent": 45, "daylight_through_a_10_nm_film_percent": 16, "absorption_of_a_small_sphere_in_water_um2_per_um3": {"400 to 700 nm": 13, "700 to 1350 nm": 11}, "mean_interband_ε2_from_800_to_2500_nm": 2.9}, "ground_state": {"method": "r²SCAN", "program": "dft", "energy_above_hull_meV_per_atom": 102, "magnetic_order": "none"}, "notes_on_the_results": {"notes": ["The mean ε₁ first rises through zero at 1.31 eV, but with an ε₂ of 6.7 that is too damped to count as a plasmon. The lowest zero that is sharp, or has little loss, is the plasmon at 12.21 eV.", "Up to 8 eV, the mean ε₂ of the transitions between bands has local peaks of 30 at 2.3 eV and 10 at 4.1 eV. It first reaches 1 at 0.85 eV. A clear window, in which it stays under 1 just above the plasmon, is looked for only where the plasmon lies under 5 eV.", "Between 0.5 and 5 eV, a small sphere of it in water absorbs with its most prominent peak at 3.48 eV, where its cross-section for each volume is 59 μm² per μm³ and ε is −1.7 + 5.8i. By 5 eV that cross-section has risen further, to 84. The sphere's plasmon needs ε₁ near −3.5 and a small ε₂."]}, "run_times": {"this_property": ["r²SCAN single point with independent-particle optics (4 atoms, 686 k-points, 61 bands, k·p interpolation between the k-points): 16 s on 4 vCPUs (Intel Xeon)."]}}